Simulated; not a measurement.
{"series": "added X (4.0 per nm², or 1/2 for each (1×1) cell of the unreconstructed face), on bare RuAl(110)", "what_changes": "the halogen X", "about": "These values are gathered from the members' own records, and the series may have further members that aren't given here. A pair of members is compared in the methods that have both. The methods disagree on it if two put it in opposite orders, each by more than any stated margin, and it's otherwise too close to tell if one is within that margin. Signs are counted likewise. A percentage is null where the mean size is within the margin. Agreement between methods doesn't show that they're right.", "quantities": [{"quantity": "the mean energy of 1/2 X₂(g) → X(surface), in eV", "methods_and_checks": ["r²SCAN+rVV10, on the lowest structures that a search on learned potentials and DFT's relaxations found. A mean or a change counts from the starting surface. RPBE and rev-vdW-DF2 are single points on the r²SCAN+rVV10 structures and lattice, and of those only rev-vdW-DF2 has dispersion. The cell keeps the untreated lattice, so a modified layer can be strained. Energies have no zero-point, thermal or spin–orbit terms, and none is a barrier. Against measurements, r²SCAN+rVV10 overbound atoms on metals by a mean 12% of their bonds (28% for halogens), where RPBE erred by 5%, and its shifts of levels were off by 38%. Both missed our marks."], "members": [{"member": "F", "note": "Back bonds broken in the cell: 9. Added atoms that lie beneath a neighbour: 2. Atoms other than H, N, O, S and halogens that lie over 1.2 Å from the starting places that they best match: 1 Al (up to 3.9 Å; 1 lifted by over 1.5 Å, and at most 2.5) and 1 Ru (up to 2.5 Å). New bonds among the surface's own atoms: 4 Ru–Ru. Its own record lists a doubt.", "r²SCAN+rVV10": -3.98, "RPBE": -3.43, "rev-vdW-DF2": -3.75}, {"member": "Cl", "note": "The added atoms lie on the surface, and break none of its back bonds. Its own record lists a doubt.", "r²SCAN+rVV10": -2.56, "RPBE": -1.8, "rev-vdW-DF2": -2.27}, {"member": "Br", "note": "The added atoms lie on the surface, and break none of its back bonds. Its own record lists a doubt.", "r²SCAN+rVV10": -2.42, "RPBE": -1.67, "rev-vdW-DF2": -2.15}, {"member": "I", "note": "The added atoms lie on the surface, and break none of its back bonds. Its own record lists a doubt.", "r²SCAN+rVV10": -2.37, "RPBE": -1.63, "rev-vdW-DF2": -2.16}], "agreement": {"margin": 0.03, "all methods": {"on_each_member's_sign": {"agree": 4, "disagree": 0}, "on_each_pair's_order": {"agree": 5, "disagree": 0, "too_close_to_tell": 1}}, "RPBE against r²SCAN+rVV10": {"on_each_member's_sign": {"agree": 4, "disagree": 0}, "on_each_pair's_order": {"agree": 6, "disagree": 0}, "mean_difference": 0.7, "mean_absolute_difference_as_percent_of_the_mean_size": 24.7, "mean_absolute_difference_in_changes_between_members_as_percent_of_their_mean_size": 12.9}, "rev-vdW-DF2 against r²SCAN+rVV10": {"on_each_member's_sign": {"agree": 4, "disagree": 0}, "on_each_pair's_order": {"agree": 5, "disagree": 0, "too_close_to_tell": 1}, "mean_difference": 0.25, "mean_absolute_difference_as_percent_of_the_mean_size": 8.8, "mean_absolute_difference_in_changes_between_members_as_percent_of_their_mean_size": 5.6}}}, {"quantity": "the change of the work function, in eV", "methods_and_checks": [{"for": ["F"], "about": "r²SCAN+rVV10, on the lowest structures that a search on learned potentials and DFT's relaxations found. A mean or a change counts from the starting surface. RPBE and rev-vdW-DF2 are single points on the r²SCAN+rVV10 structures and lattice, and of those only rev-vdW-DF2 has dispersion. The cell keeps the untreated lattice, so a modified layer can be strained. Energies have no zero-point, thermal or spin–orbit terms, and none is a barrier. Against measurements, r²SCAN+rVV10 overbound atoms on metals by a mean 12% of their bonds (28% for halogens), where RPBE erred by 5%, and its shifts of levels were off by 38%. Both missed our marks. A rebuilt layer's shift of levels depends on the structure that its search ended in, which all the methods share. In 76 such layers a second search moved it by a mean 22% (0.24 eV) in r²SCAN+rVV10, and by up to 2 eV, with a change of sign. It moved 78 plain overlayers' shifts by a mean 4%, and seven of those by 0.05 to 0.5 eV."}, {"for": ["Cl", "Br", "I"], "about": "r²SCAN+rVV10, on the lowest structures that a search on learned potentials and DFT's relaxations found. A mean or a change counts from the starting surface. RPBE and rev-vdW-DF2 are single points on the r²SCAN+rVV10 structures and lattice, and of those only rev-vdW-DF2 has dispersion. The cell keeps the untreated lattice, so a modified layer can be strained. Energies have no zero-point, thermal or spin–orbit terms, and none is a barrier. Against measurements, r²SCAN+rVV10 overbound atoms on metals by a mean 12% of their bonds (28% for halogens), where RPBE erred by 5%, and its shifts of levels were off by 38%. Both missed our marks."}], "members": [{"member": "F", "note": "Its own record lists a doubt.", "r²SCAN+rVV10": 0.33, "RPBE": 0.36, "rev-vdW-DF2": 0.37}, {"member": "Cl", "note": "Its own record lists a doubt.", "r²SCAN+rVV10": 0.19, "RPBE": 0.21, "rev-vdW-DF2": 0.16}, {"member": "Br", "note": "Its own record lists a doubt.", "r²SCAN+rVV10": 0.06, "RPBE": 0.05, "rev-vdW-DF2": -0.01}, {"member": "I", "note": "Its own record lists a doubt.", "r²SCAN+rVV10": -0.15, "RPBE": -0.17, "rev-vdW-DF2": -0.24}], "agreement": {"margin": 0.03, "all methods": {"on_each_member's_sign": {"agree": 3, "disagree": 0, "too_close_to_tell": 1}, "on_each_pair's_order": {"agree": 6, "disagree": 0}}, "RPBE against r²SCAN+rVV10": {"on_each_member's_sign": {"agree": 4, "disagree": 0}, "on_each_pair's_order": {"agree": 6, "disagree": 0}, "mean_difference": 0.005, "mean_absolute_difference_as_percent_of_the_mean_size": 11.0, "mean_absolute_difference_in_changes_between_members_as_percent_of_their_mean_size": 11.5}, "rev-vdW-DF2 against r²SCAN+rVV10": {"on_each_member's_sign": {"agree": 3, "disagree": 0, "too_close_to_tell": 1}, "on_each_pair's_order": {"agree": 6, "disagree": 0}, "mean_difference": -0.0375, "mean_absolute_difference_as_percent_of_the_mean_size": 31.5, "mean_absolute_difference_in_changes_between_members_as_percent_of_their_mean_size": 27.4}}}, {"quantity": "the energy to take off AlX₃(g), in eV", "methods_and_checks": ["r²SCAN+rVV10. Each value is one local removal from the lowest structure that a search found, with ligands from within 5 Å. What stays behind was only relaxed, so a value is an upper bound, and can jump by several eV between members with the atom that was within reach and how well its hole heals. All the methods share those structures, so their agreement doesn't make such a jump a trend in etching. None has been checked against a measurement. RPBE and rev-vdW-DF2 are single points on the r²SCAN+rVV10 structures and lattice, and of those only rev-vdW-DF2 has dispersion. The cell keeps the untreated lattice, so a modified layer can be strained. Energies have no zero-point, thermal or spin–orbit terms, and none is a barrier."], "members": [{"member": "F", "note": "Bonds cut: 2 Al–F. It had 3 of its 3 ligands already. Its own record lists a doubt.", "r²SCAN+rVV10": 2.21, "RPBE": 1.12, "rev-vdW-DF2": 1.86}, {"member": "Cl", "note": "Bonds cut: 6 Ru–Cl, 3 Al–Cl and 6 Al–Ru. It had none of its 3 ligands, and took 3 from other atoms. Its own record lists a doubt.", "r²SCAN+rVV10": 4.82, "RPBE": 2.84, "rev-vdW-DF2": 4.52}, {"member": "Br", "note": "Bonds cut: 6 Al–Ru, 6 Ru–Br and 2 Al–Br. It had 1 of its 3 ligands, and took 2 from other atoms. Its own record lists a doubt.", "r²SCAN+rVV10": 5.72, "RPBE": 3.7, "rev-vdW-DF2": 5.42}, {"member": "I", "note": "Bonds cut: 6 Al–Ru and 6 Ru–I. It had none of its 3 ligands, and took 3 from other atoms. Its own record lists a doubt.", "r²SCAN+rVV10": 7.31, "RPBE": 5.17, "rev-vdW-DF2": 7.07}], "agreement": {"margin": 0.03, "all methods": {"on_each_member's_sign": {"agree": 4, "disagree": 0}, "on_each_pair's_order": {"agree": 6, "disagree": 0}}, "RPBE against r²SCAN+rVV10": {"on_each_member's_sign": {"agree": 4, "disagree": 0}, "on_each_pair's_order": {"agree": 6, "disagree": 0}, "mean_difference": -1.81, "mean_absolute_difference_as_percent_of_the_mean_size": 36.0, "mean_absolute_difference_in_changes_between_members_as_percent_of_their_mean_size": 19.7}, "rev-vdW-DF2 against r²SCAN+rVV10": {"on_each_member's_sign": {"agree": 4, "disagree": 0}, "on_each_pair's_order": {"agree": 6, "disagree": 0}, "mean_difference": -0.297, "mean_absolute_difference_as_percent_of_the_mean_size": 5.9, "mean_absolute_difference_in_changes_between_members_as_percent_of_their_mean_size": 2.0}}}, {"quantity": "the energy to take off Ru(g), in eV", "methods_and_checks": ["r²SCAN+rVV10. Each value is one local removal from the lowest structure that a search found, with ligands from within 5 Å. What stays behind was only relaxed, so a value is an upper bound, and can jump by several eV between members with the atom that was within reach and how well its hole heals. All the methods share those structures, so their agreement doesn't make such a jump a trend in etching. None has been checked against a measurement. RPBE and rev-vdW-DF2 are single points on the r²SCAN+rVV10 structures and lattice, and of those only rev-vdW-DF2 has dispersion. The cell keeps the untreated lattice, so a modified layer can be strained. Energies have no zero-point, thermal or spin–orbit terms, and none is a barrier."], "members": [{"member": "Cl", "note": "Bonds cut: 6 Al–Ru and 1 Ru–Cl. Its own record lists a doubt.", "r²SCAN+rVV10": 7.09, "RPBE": 6.28, "rev-vdW-DF2": 7.38}, {"member": "Br", "note": "Bonds cut: 6 Al–Ru and 1 Ru–Br. Its own record lists a doubt.", "r²SCAN+rVV10": 7.23, "RPBE": 6.47, "rev-vdW-DF2": 7.54}, {"member": "I", "note": "Bonds cut: 6 Al–Ru and 1 Ru–I. Its own record lists a doubt.", "r²SCAN+rVV10": 7.47, "RPBE": 6.76, "rev-vdW-DF2": 7.84}], "agreement": {"margin": 0.03, "all methods": {"on_each_member's_sign": {"agree": 3, "disagree": 0}, "on_each_pair's_order": {"agree": 3, "disagree": 0}}, "RPBE against r²SCAN+rVV10": {"on_each_member's_sign": {"agree": 3, "disagree": 0}, "on_each_pair's_order": {"agree": 3, "disagree": 0}, "mean_difference": -0.76, "mean_absolute_difference_as_percent_of_the_mean_size": 10.5, "mean_absolute_difference_in_changes_between_members_as_percent_of_their_mean_size": 26.3}, "rev-vdW-DF2 against r²SCAN+rVV10": {"on_each_member's_sign": {"agree": 3, "disagree": 0}, "on_each_pair's_order": {"agree": 3, "disagree": 0}, "mean_difference": 0.323, "mean_absolute_difference_as_percent_of_the_mean_size": 4.5, "mean_absolute_difference_in_changes_between_members_as_percent_of_their_mean_size": 21.1}}}]}